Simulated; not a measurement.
{"material": "amorphous As₃₂Si₂₅Te₄₃", "nominal_atomic_percent": {"As": 32.0, "Si": 25.0, "Te": 43.0}, "how_its_cells_were_made": "A learned potential (a NEP) cooled 6 melts of about 100 atoms (starting temperature 1200 K) at 0.7 K/ps, under 0.3 GPa, and another, PET-MAD, annealed them. VASP, in r²SCAN+rVV10 without spin, then relaxed each glass's atoms and volume at 0 K. The melts were cooled under a load, which was chosen to bring six trial glasses near their measured densities. So fast a quench leaves more disorder than a real glass has, and the composition may really crystallise or unmix.", "cells": 6, "density": {"method": "The volume that VASP's r²SCAN+rVV10 gave after the learned potential's quench.", "known_error": "It was about 4% under the measured density in 32 chalcogenide glasses and films.", "g_per_cm3": 4.54}, "thermal_conductivity": {"method": "Calculated by the harmonic theory of Allen and Feldman, in r²SCAN+rVV10 without spin, by our plane-wave PAW DFT code. That relaxed each cell's atoms again at its volume, to 0.003 eV/Å, and found its force constants by perturbation theory, at 300 eV and Γ. They were interpolated to 4×4×4 wavevectors, with the long-ranged forces of the Born charges. Those forces are left out in cell 1, and the levels there are smeared by 0.05 eV. A mode's diffusivity sums its couplings to the others by the heat flux, and we gave that sum's delta function a Gaussian's standard deviation of 0.4 to 0.42 meV, which is four spacings of the lower half of the modes. The modes have Bose–Einstein statistics, and the structure is frozen at every temperature. Anharmonicity, the long free paths of sound waves, any electrons' heat and a film's interfaces are left out.", "known_error": "It usually reads low, and it failed its check on changes. For about 35 chalcogenide glasses and films at room temperature, it gave a median of about 0.75 of the measured value, and 0.6 to 1.15 for eight in ten. Most bulk selenides read about 0.7, as did Ge₂Sb₂Te₅, the best-measured film, while one laboratory's films and two Te-rich glasses mostly read high. It followed the changes among bulk Ge–Ga–Se glasses, but among like tellurides it did worse than assuming none. Other temperatures are unchecked, and many such glasses soften or crystallise below 600 K.", "numerical_tests": "In tests on about ten chalcogenide cells, another k-point moved the value at 300 K by up to 4%, and the recommended 500 eV by about 1% at most. Leaving out the Born charges' forces lowered it by 2 to 6%. VASP's force constants, with our own sum, gave 7% more in one cell. Twice the atoms moved GeSe₂'s by −1 ± 3%.", "at_300_k_w_per_m_k": 0.128, "its_standard_error_over_the_cells": 0.003, "by_cell_at_300_k_w_per_m_k": {"1": 0.127, "2": 0.13, "3": 0.136, "4": 0.136, "5": 0.125, "6": 0.117}, "thermal_diffusivity_at_300_k_mm2_per_s": 0.105, "by_temperature_w_per_m_k": {"100 K": 0.117, "150 K": 0.123, "200 K": 0.126, "250 K": 0.127, "300 K": 0.128, "400 K": 0.129, "500 K": 0.13, "600 K": 0.13}, "notes_on_the_results": {"cautions": ["Cell 1: Its response to a field was very uneven, or off by over 10% by the program's estimate, so it was run again without the field."]}}, "minimum_thermal_conductivity": {"method": "Cahill and Pohl's formula, for comparison, with the speeds of sound from Voigt's averages of VASP's r²SCAN+rVV10 elastic constants. For those a learned potential proposed how the ions follow a strain.", "known_error": "It reads high. For about 35 chalcogenides, the value at 300 K was a median 1.3 times the measured one, and 1.1 to 2.1 for eight in ten. Such cells' Young's moduli average about 14% under the measured ones, so the speeds are probably a little low.", "longitudinal_and_transverse_speeds_km_per_s": [2.51, 1.39], "at_300_k_w_per_m_k": 0.29, "at_high_temperature_w_per_m_k": 0.3}, "thermodynamics": {"method": "Our harmonic sums over the same r²SCAN+rVV10 modes of our DFT code, at constant volume.", "known_error": "They weren't checked against measurements. They leave out anharmonicity, expansion, the glass transition and the configurational entropy.", "heat_capacity_j_per_g_k": {"100 K": 0.187, "150 K": 0.226, "200 K": 0.248, "250 K": 0.261, "300 K": 0.269, "400 K": 0.278, "500 K": 0.282, "600 K": 0.285}, "vibrational_entropy_at_300_k_j_per_k_and_mole_of_atoms": 39.1, "zero_point_energy_mev_per_atom": 31.4}, "vibrations": {"method": "Our sums over the same harmonic r²SCAN+rVV10 modes and Allen–Feldman diffusivities of our DFT code, with the cells pooled. A participation ratio is 1 where all atoms share a mode's energy equally.", "known_error": "They weren't checked against measurements. In four cells of various glasses, VASP's wavenumbers agreed within about 5 cm⁻¹ (root mean square). So small a cell describes the lowest band poorly, and overstates a localised mode's participation ratio.", "columns": ["per cent of the modes", "their mean diffusivity in mm²/s", "per cent of the conductivity at 300 K", "their mean participation ratio at Γ", "per cent of the infrared intensity at Γ, by the Born charges of cells 2, 3, 4, 5 and 6"], "by_wavenumber_per_cm": {"0 to 50": [15.5, 0.296, 47.0, 0.3, 2.1], "50 to 100": [26.0, 0.147, 38.8, 0.36, 7.9], "100 to 150": [13.5, 0.058, 7.8, 0.25, 5.7], "150 to 200": [12.7, 0.014, 1.8, 0.09, 6.7], "200 to 250": [7.6, 0.006, 0.5, 0.05, 5.5], "250 to 300": [2.1, 0.003, 0.1, 0.03, 6.5], "300 to 350": [7.8, 0.024, 1.6, 0.06, 33.8], "350 to 400": [11.4, 0.026, 2.4, 0.08, 26.7], "400 to 450": [2.8, 0.008, 0.2, 0.04, 4.7], "450 to 500": [0.7, 0.0, 0.0, 0.02, 0.4], "500 to 550": [0.1, 0.0, 0.0, 0.02, 0.0]}}, "dielectric_response": {"method": "Perturbation theory in r²SCAN+rVV10 by our DFT code, on one shifted k-point, with the ions' part from the harmonic modes at Γ. One soft mode can dominate that part in a cell, so these are medians over cells 2, 3, 4, 5 and 6.", "known_error": "These weren't checked against measurements, and defect levels in a quenched cell's gap can inflate them. In 99 chalcogenide cells the electronic constant was a median 6% above that of a method in VASP, and the static one 9%. In cells 2, 3, 4, 5 and 6, the program warned that the k-points may be too few for this response.", "electronic_dielectric_constant": 11.3, "static_dielectric_constant": 15.4, "mean_born_charges_e": {"As": -0.05, "Si": 1.72, "Te": -0.91}}, "run_times": ["r²SCAN+rVV10 relaxation, perturbation theory with a field and Allen–Feldman sums in our DFT code, 6 runs (100 atoms): 892 to 1,102 s each on 16 vCPUs (AMD EPYC).", "r²SCAN+rVV10 relaxation, perturbation theory and Allen–Feldman sums in our DFT code (100 atoms): 784 s on 16 vCPUs (AMD EPYC)."]}